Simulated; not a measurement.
{"formula": "CaLaNi10", "space_group": "Pmmm", "property": "orbital make-up of the electronic states", "method": {"name": "r²SCAN, with Löwdin's projections of the states", "program": "our DFT code", "known_error": "In our tests on 61 crystals, our DFT code and VASP agreed within 0.05 eV on a centre and 1 point on a share nine times in ten, but another choice of orbitals often changes a share by 10 to 60% of itself, and typically moves a centre by 0.1 eV, or by 0.3 for an early metal's d and 0.7 for a metal's p."}, "notes": ["Our DFT code projects the states on free atoms' orbitals, made orthogonal by Löwdin's method, and our own script averages over energy, so counts and shares are approximate.", "A shell's centre is the mean energy of the middle 80% of its filled states, over all its element's atoms, and its marks are the means around their 10% and 90% points. Its count includes its share of the bonds, so a formally empty shell has one too.", "Energies are from the Fermi level, and states are counted down to −12 eV, or −17 for La 5d. A shell may have gaps between its marks, so its centre is a mean and needn't be a level. Weight in a distant band can pull a mark far out, and the centre too.", "Densities of states are of both spins, and are converged to about 5%, except beside narrow peaks and in dips. Those at the Fermi level are averaged over about 0.1 eV, so beside a steep edge they take in its tail.", "The rest of the states lies in shells that aren't named, such as most elements' outer s, or in no orbital, as between the atoms. Most metals' empty p shells aren't projected on, so their neighbours' counts and shares take in part of that weight.", "The empty d shell of Ca is projected on for the shares, and not for the counts.", "The d shells of Ca and La are wide enough to take in part of the neighbours' states, so their weight in the filled states and at the Fermi level can be too high.", "The f shell of La is empty in the free atom, so its count is mixed in from other states, and its weight in the filled states and at the Fermi level depends much on the projection.", "The remaining notes are on the crystal's structure and ground state.", "r²SCAN can give a metal moments that are too large, or that the real one lacks, and can choose the wrong order."], "structure": {"cell": {"a": 3.918, "b": 4.92, "c": 8.522}, "sites": [["Ca", "1a", 0, 0, 0], ["La", "1g", 0, 0.5, 0.5], ["Ni", "1d", 0.5, 0, 0.5], ["Ni", "1f", 0.5, 0.5, 0], ["Ni", "2q", 0, 0, 0.3302], ["Ni", "2r", 0, 0.5, 0.1637], ["Ni", "4v", 0.5, 0.2486, 0.2468]], "relaxed_in": "r²SCAN", "starting_structure": "a calculated one from the Alexandria database"}, "values": {"filled_shells": {"La 5d": {"electrons_per_atom": 2.6, "centre_eV": -2.92, "lower_mark_eV": -5.1, "upper_mark_eV": -0.9}, "La 4f": {"electrons_per_atom": 0.3, "centre_eV": -1.83, "lower_mark_eV": -3.5, "upper_mark_eV": -0.4}, "Ni 3d": {"electrons_per_atom": 8.9, "centre_eV": -1.88, "lower_mark_eV": -3.5, "upper_mark_eV": -0.6}}, "states_at_the_fermi_level_per_eV_per_atom": 0.73, "mean_states_per_eV_per_atom_in_ranges_from_the_fermi_level": {"−1.5 to 0 eV": 2.15, "−0.3 to 0 eV": 0.97, "0 to 0.3 eV": 0.67, "0 to 1.5 eV": 0.55}, "shares_at_the_fermi_level_percent": {"Ni 3d": 81, "La 5d": 3, "Ca 3d": 2, "La 4f": 1, "the rest": 14}, "states_at_the_fermi_level_per_eV_per_atom_of_its_element": {"Ca 3d": 0.14, "La 5d": 0.22, "La 4f": 0.045, "Ni 3d": 0.71}}, "ground_state": {"method": "r²SCAN", "program": "our DFT code", "energy_above_hull_meV_per_atom": 1, "magnetic_order": "ferromagnetic"}, "notes_on_the_results": {"notes": ["Within 1.5 eV of the Fermi level the density of states, per eV and atom and averaged over about 0.1 eV, is highest (2.85) at −0.85 eV. Within 1.5 eV of the Fermi level it is lowest (0.36) at +1.10 eV."]}, "run_times": {"this_property": ["Our DFT code, r²SCAN single point with density of states, 2 runs (12 atoms, 252 k-points, 1,904-point k-mesh for the density of states, spin-polarised): 84 s to 1.7 min each on 16 vCPUs (AMD EPYC).", "Of these, the runs added for the analysis of the shells (methods run: r²SCAN) used 22 vCPU-minutes.", "Of these, the runs added for the analysis of the Fermi level (methods run: r²SCAN) used 27 vCPU-minutes.", "A calculation may also rest on runs that weren't added for it."]}}